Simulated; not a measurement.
{"step": "WO2F2* → WO2F* + F*", "face": "W(110)", "about": "Part of a network of reactions for the thermal atomic layer deposition of W on itself. The slab was cut from the crystal at rev-vdW-DF2's lattice (a = 3.172 Å), and is 6.7 Å thick, with its lowest 50% of atoms held. In rev-vdW-DF2's tests of this slab with Cl, CO and an adatom, a finer k-mesh than the energies' moved an energy of adsorption by up to 0.04 eV (2.1%), a wider cell (where the site was the same) by 0.010 eV (0.5%), and more held layers by 0.02 eV (0.8%), where the percentages are of those energies' mean size.", "method": "Plane-wave PAW DFT in our DFT code. rev-vdW-DF2 made the structures and vibrations, from starts that learned potentials proposed, and r²SCAN+rVV10, optB88-vdW and RPBE are single points on those structures. optB88-vdW is close kin to rev-vdW-DF2, so their agreement shows little, and RPBE has no dispersion, so it binds large fragments too weakly. A star marks what is adsorbed. Each fragment is alone in its cell on a clean face, where a film that grows is crowded and rough. Energies are electronic, with no zero-point energy unless they say so. The slab is W64, with its lowest 32 atoms held, in a cell of 1.14 nm² by 25 Å, with a dipole correction. Its k-mesh is 3×3 for structures and 3×3 for energies, which are extrapolated from a Gaussian smearing of 0.2 eV. Each energy had a search for lower electronic states. rev-vdW-DF2's also tested for a magnet, and the other methods have spin only where it found one. Wavenumbers are with the slab held still, so by the reduced mass the stretch of a bond to one of its atoms is too low, by up to about half where that atom is much the lighter. Reactants and products are each at their lowest found, and apart, from runs that aren't among those timed here. Free molecules and solids were relaxed in rev-vdW-DF2 too, in cells and meshes of their own, and each method has one cutoff for them and the slab. Atoms count as bonded within 1.22 times the sum of their covalent radii plus 0.1 Å, and hollows of different stacking aren't told apart.", "search": "The learned potential PET-MAD began 18 scans and 40 guesses with the bonds half made, and refined the lowest, which it also tried at 24 other places. Another learned potential climbed from 32 copies of the lowest tops. DFT tried 2 of the lowest paths, and a lower one may exist. Moves between sites and conformers are taken to be faster than the step. One calculator jumped between all these structures, which is the likely cause of any warning on its trajectory's energy.", "known_errors": ["Against 15 barriers of small molecules on Ru, Rh, Ir and NiAl, derived from measurements (three are those of functionals that match molecular beams, one of them RPBE), the mean absolute error was 0.41 eV (46% of the mean size) in rev-vdW-DF2, 0.50 (55%) in r²SCAN+rVV10, 0.35 (39%) in optB88-vdW and 0.16 (18%) in RPBE. On average rev-vdW-DF2 put the 7 from the gas 0.56 eV (77%) too low, the 5 splittings on the surface 0.29 eV (31%) too low and the 3 recombinations 0.28 eV (22%) too high. In rev-vdW-DF2, 29 differences between them of over 0.2 eV (0.87 on average) were 58% off, and 86% had the right sign. So rev-vdW-DF2 missed our pass mark (0.2 eV and 25%, with differences under 50% off and 85% right in sign). RPBE met it. Trends between faces are barely tested. No measured case had a halogen, a precursor or a large ligand, or was on Mo or a silicide.", "In all 26 whole reactions that were checked against tabulated enthalpies (of metal halides, carbonyls and RuO₄), all four methods put the way from the gaseous precursor to the film too far uphill, by a mean 1.6 to 1.9 eV a molecule (47% to 57% of the mean size). Their spread doesn't show this error, and how it's shared among the steps is unknown.", "A random 162 steps were searched again on PET-MAD alone, about three times as hard and from another seed. In rev-vdW-DF2 its top was over 0.1 eV lower (about 14% of a typical barrier) in 24, and that much higher in 11. Only 10 of the lower ones were converged saddles that lead to the products, and those were at most 0.5 eV lower.", "As a test of the program alone, VASP made r²SCAN+rVV10 single points on the same structures for 1099 steps of smaller fragments without spin. Its barriers differed from our DFT code's by a mean 0.004 eV (0.6% of their mean size), and by at most 0.03."], "outcome": "The top is a saddle that was converged on DFT's forces, with a negative curvature along its mode. DFT relaxations from its two sides gave the structures before and after it. Those could stop at 0.05 eV/Å, so either may be a shelf and no true minimum.", "top_above_the_reactants_eV": {"r²SCAN+rVV10": 0.87, "optB88-vdW": 0.75, "RPBE": 0.73}, "top_above_the_free_molecule_eV": {"rev-vdW-DF2": -2.96, "r²SCAN+rVV10": -3.47, "optB88-vdW": -2.95, "RPBE": -1.51, "range": "1.96 eV, 72% of their mean size (0.52 eV without RPBE)", "signs": "agree"}, "reaction_energy_eV": {"rev-vdW-DF2": -0.12, "r²SCAN+rVV10": -0.09, "optB88-vdW": -0.15, "RPBE": -0.16, "range": "0.07 eV, 54% of their mean size (0.06 eV without RPBE)", "signs": "agree"}, "rates": {"about": "By transition-state theory, at kT/h over the highest in free energy of the top and the two sides, with no tunnelling, diffusion or count of equivalent paths. Where two fragments meet, a constant is per site, and is to be multiplied by both coverages. The adsorbate's atoms vibrate harmonically on a rigid slab, with imaginary modes and those under 50 cm⁻¹ raised to that, which understates the entropy of what is loosely bound.", "°C": [200, 300, 400], "forward": {"rev-vdW-DF2_zero_point_change_to_the_top_eV": -0.02, "rev-vdW-DF2_prefactor_over_the_top_at_300_°C_per_s": "7.4e+12", "log10_rate_constant_per_s": {"rev-vdW-DF2": [4.7, 6.2, 7.2], "r²SCAN+rVV10": [3.8, 5.4, 6.5], "optB88-vdW": [5.1, 6.5, 7.5], "RPBE": [5.3, 6.7, 7.6], "range": [1.5, 1.3, 1.1], "range_without_RPBE": [1.3, 1.1, 1.0]}}, "backward": {"rev-vdW-DF2_zero_point_change_to_the_top_eV": -0.01, "rev-vdW-DF2_prefactor_over_the_top_at_300_°C_per_s": "3.9e+12", "log10_rate_constant_per_s": {"rev-vdW-DF2": [3.0, 4.7, 5.9], "r²SCAN+rVV10": [2.4, 4.2, 5.4], "optB88-vdW": [3.1, 4.8, 5.9], "RPBE": [3.2, 4.9, 6.0], "range": [0.8, 0.7, 0.6], "range_without_RPBE": [0.7, 0.6, 0.5]}}, "from_the_gas": {"about": "Of an ideal gas that is trapped at every collision, and then either leaves or takes this step, on 15 sites a nm².", "collisions_per_site_and_s_at_10_Pa": [5100.0, 4600.0, 4200.0], "log10_chance_per_collision": {"rev-vdW-DF2": [0.0, 0.0, 0.0], "r²SCAN+rVV10": [0.0, 0.0, 0.0], "optB88-vdW": [0.0, 0.0, 0.0], "RPBE": [0.0, 0.0, 0.0], "range": [0.0, 0.0, 0.0], "range_without_RPBE": [0.0, 0.0, 0.0]}}}, "in_rev-vdW-DF2": {"apart": {"WO2F2*": "W to 4 W; O to 3 W (×2)", "WO2F*": "W to 4 W; O to 1 W; O to 3 W", "F*": "F to 2 W"}, "along_the_path": {"before": {"eV_against_the_top_on_the_structures_mesh": -0.15, "parting_W1–F2_Å": 2.03, "bonded": "W to 4 W; F to 1 W; O to 1 W; O to 3 W"}, "top": {"eV_against_the_top_on_the_structures_mesh": 0.0, "parting_W1–F2_Å": 2.11, "bonded": "W to 4 W; F to 1 W; O to 1 W; O to 2 W"}, "after": {"eV_against_the_top_on_the_structures_mesh": -0.79, "parting_W1–F2_Å": 3.47, "bonded": "W to 4 W; F to 1 W; O to 1 W; O to 2 W"}}, "at_the_top": {"bonds_to_the_slab_Å": {"W1–W(s)": [2.56, 2.89, 2.92, 3.15], "F2–W(s)": [2.3], "O4–W(s)": [2.03], "O5–W(s)": [2.18, 2.19]}, "own_bonds_Å": {"W1–F2": 2.11, "W1–F3": 1.9, "W1–O4": 1.84, "W1–O5": 1.91}, "bader_charge_e": -1.53, "bader_charges_e": {"W1": 1.91, "F2": -0.7, "F3": -0.63, "O4": -1.0, "O5": -1.11}, "work_function_eV": {"clean": 5.02, "with_it": 5.37}, "d_band_centre_of_the_bonded_atoms_when_clean_eV": 0.0, "largest_move_of_a_slab_atom_Å": 0.17, "wavenumbers_cm-1": "72i 66 71 110 141 161 188 224 258 351 382 413 561 610 691", "structure_Å": "W1 0.00 0.00 2.13; F2 1.67 1.30 2.07; F3 -0.45 1.07 3.63; O4 1.24 -1.36 2.16; O5 -1.84 -0.32 1.72; W(s) -1.24 -1.52 0.00; W(s) -2.15 1.11 0.11; W(s) 1.54 -1.50 0.16; W(s) 0.67 1.24 -0.01"}}, "notes": ["No barrier was sought between the gas and its adsorbed state."], "run_times": ["a search for a fragment's poses with the learned potential PET-MAD (69 atoms): 467 s on 16 vCPUs (AMD EPYC).", "a search for a step's saddles with the learned potential PET-MAD (69 atoms): 986 s on 16 vCPUs (AMD EPYC).", "rev-vdW-DF2 search for a saddle and its ends in our DFT code, with the learned potential PET-MAD choosing the steps, 2 runs (69 atoms): 1,518 to 1,660 s each on 16 vCPUs (AMD EPYC, Intel Xeon).", "rev-vdW-DF2 relaxation of a slab in our DFT code (64 atoms): 78 s on 16 vCPUs (Intel Xeon).", "rev-vdW-DF2 single point on a slab in our DFT code, with a search for lower electronic states, 3 runs (64 to 69 atoms): 122 to 425 s each on 16 vCPUs (AMD EPYC, Intel Xeon).", "r²SCAN+rVV10 single point on a slab in our DFT code, with a search for lower electronic states, 2 runs (64 to 69 atoms): 151 to 208 s each on 16 vCPUs (AMD EPYC).", "optB88-vdW single point on a slab in our DFT code, with a search for lower electronic states, 2 runs (64 to 69 atoms): 45 to 62 s each on 16 vCPUs (AMD EPYC).", "RPBE single point on a slab in our DFT code, with a search for lower electronic states, 2 runs (64 to 69 atoms): 29 to 45 s each on 16 vCPUs (AMD EPYC, Intel Xeon).", "searches for saddles and their ends with a learned potential, and not DFT (69 atoms): 6 s on one shared H100.", "rev-vdW-DF2 force constants of an adsorbate by finite differences in our DFT code (69 atoms): 1,013 s on 16 vCPUs (AMD EPYC)."]}